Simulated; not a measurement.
{"formula": "SnSeS", "space_group": "C2/m", "property": "spin–orbit splittings at the band edges", "method": {"name": "r²SCAN with spin–orbit coupling", "program": "dft", "known_error": "In our tests on 11 semiconductors with no atom heavier than tellurium, r²SCAN's split-off energies were typically 5% under the measured ones (in Carrier and Wei, arXiv:cond-mat/0403409), while its gaps are usually too narrow, and its spin splittings have had only one test against measurement (Sakano et al., arXiv:1205.3005)."}, "notes": ["The bands, and so the gap, were made self-consistent with spin–orbit coupling, with no atom moved.", "The crystal has an inversion, which with time reversal keeps every level twofold, so no band's spins are split.", "Coordinates of k are in the reciprocal axes of the conventional cell."], "caution": "The crystal's structure or ground state is in some doubt; see the notes after the results.", "structure": {"cell": {"a": 12.623, "b": 3.747, "c": 6.472, "beta": 100.68}, "sites": [["Sn", "4i", 0.2507, 0, 0.2469], ["Se", "4i", 0.3785, 0, 0.6308], ["S", "4i", 0.1337, 0, 0.876]], "relaxed_in": "r²SCAN+rVV10", "starting_structure": "a calculated one from the Alexandria database"}, "values": {"r²SCAN_gap_without_the_coupling_eV": 0.8, "r²SCAN_gap_with_the_coupling_eV": 0.8, "valence_top_at": "zone-boundary point k = (1, 0, −0.5)", "conduction_bottom_at": "zone-boundary point k = (1, 0, 0)", "valence_spin_splitting_meV": 0, "valence_spin_splitting_coefficient_α_eV_Å": 0, "conduction_spin_splitting_meV": 0, "conduction_spin_splitting_coefficient_α_eV_Å": 0}, "measured": ["Measured on SnSSe (alloy, P-3m1): band gap 1.59 eV (nanostructure, diffuse reflectance)."], "ground_state": {"method": "r²SCAN+rVV10", "program": "dft", "energy_above_hull_meV_per_atom": 9, "magnetic_order": "none"}, "notes_on_the_results": {"notes": ["Without the coupling, neither edge is a threefold level that lies clear of the other bands, so no split-off energy is given.", "The remaining notes are on the crystal's structure and ground state.", "At its size, the gap in r²SCAN+rVV10 is typically 20 to 40% too narrow, by our tests, and can be under half the real one."]}, "run_times": {"this_property": ["r²SCAN single point, 2 runs (6 atoms): 7 s (72 k-points) and 11 s (270 k-points) on 4 vCPUs (AMD EPYC).", "r²SCAN single point with band energies (6 atoms, 160 k-points, bands at 234 k-points): 9 s on 16 vCPUs (AMD EPYC).", "r²SCAN single point with band energies, 2 runs (6 atoms, 160 k-points): 10 s (bands at 21 k-points) and 10 s (bands at 11 k-points) on 4 vCPUs (AMD EPYC).", "r²SCAN+SOC single point with band energies (6 atoms, 120 k-points, with a search for the band edges over many further k-points): 19 s on 16 vCPUs (Intel Xeon).", "Together these used 10 vCPU-minutes."]}}